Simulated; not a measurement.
{"formula": "OsSbSe", "space_group": "P2_1/c", "property": "dielectric response", "method": {"name": "r²SCAN perturbation theory, at 0 K", "program": "dft"}, "notes": ["In our tests on crystals that have gaps under 1.5 eV and no Pb or Bi, the electronic permittivity was up to 40% off.", "The indices and the reflectance, at normal incidence, hold well below the gap and above the vibrations, and the polarisability is by Clausius and Mossotti's relation. A single permittivity is a mean over directions, and the single index and the reflectance follow from the mean electronic permittivity. The principal indices are listed lowest first, and the birefringence is their spread.", "Tensors have x along a and y in the plane of a and b, and a Born tensor is that of the atom at its site's listed position, with a row for each direction of the field.", "The listed frequencies are harmonic, at Γ and transverse, with each degenerate set given once. Stability away from Γ wasn't calculated.", "The values leave out spin–orbit coupling.", "The remaining notes are on the crystal's structure and ground state.", "The gap in r²SCAN is typically 20 to 30% too narrow, by our tests.", "With spin–orbit coupling a gap in r²SCAN is usually too narrow, so it needn't be nearer the real one than the gap without."], "caution": "Some of these results are doubtful; see the notes after them.", "structure": {"cell": {"a": 6.414, "b": 6.338, "c": 6.454, "beta": 112.8}, "sites": [["Os", "4e", 0.2131, 0.0053, 0.2001], ["Sb", "4e", 0.3553, 0.635, 0.121], ["Se", "4e", 0.1502, 0.1331, 0.8175]], "relaxed_in": "r²SCAN", "starting_structure": "a calculated one from the Materials Project"}, "values": {"static_permittivity": 24.9, "electronic_permittivity": 16.9, "ionic_permittivity": 8.01, "refractive_index": 4.11, "principal_refractive_indices": [3.984, 4.094, 4.24], "birefringence": 0.256, "reflectance_below_the_gap": 0.37, "electronic_polarisability_Å3_per_formula_unit": 12.1, "static_permittivity_tensor": [[24.3, 0, -0.7], [0, 25.8, 0], [-0.7, 0, 24.5]], "electronic_permittivity_tensor": [[16.3, 0, -0.4], [0, 18.0, 0], [-0.4, 0, 16.3]], "born_charges_e": [{"site": "Os", "mean": -5.9, "tensor": [[-6.0, -0.21, -0.14], [-0.44, -5.73, 0.58], [-0.07, 0.11, -5.97]]}, {"site": "Sb", "mean": 3.75, "tensor": [[3.78, 0.14, 0.21], [0.23, 3.56, -0.2], [-0.27, 0.08, 3.9]]}, {"site": "Se", "mean": 2.15, "tensor": [[2.22, 0.12, -0.07], [0.02, 2.17, -0.22], [0.34, -0.07, 2.07]]}], "infrared_active_frequencies_cm-1": [113, 127, 152, 153, 159, 184, 185, 192, 199, 214, 218, 219, 221, 271, 273], "permittivity_that_each_adds": [0.0, 0.54, 0.5, 1.3, 0.41, 0.05, 0.86, 0.88, 1.72, 0.51, 0.37, 0.21, 0.01, 0.27, 0.38], "other_optical_frequencies_cm-1": [99, 102, 120, 120, 154, 158, 164, 171, 181, 183, 199, 208, 213, 217, 217, 236, 252, 279], "highest_polar_longitudinal_frequency_cm-1": 285}, "ground_state": {"method": "r²SCAN", "program": "dft", "energy_above_hull_meV_per_atom": 0, "magnetic_order": "none"}, "notes_on_the_results": {"notes": ["The k-mesh may be coarse for the vibrations. It wasn't refined further, since a small error in their forces would change the static permittivity by under 4%.", "The least direct gap is only 1.38 eV in r²SCAN, whose gaps are usually too narrow, so the electronic permittivity and the figures that grow with it may be too large. In our tests r²SCAN's ε∞ was 7% above measurement in GaAs, but 29% in Cu₂O, whose band edge has d states.", "Of the 8.01 that the ions add to the mean permittivity, 1.72 comes from the vibration at 199 cm⁻¹ (kinetic energy 53% Sb, 35% Os and 11% Se), 1.30 from that at 153 cm⁻¹ (63% Sb and 34% Os) and 0.88 from that at 192 cm⁻¹ (54% Sb, 25% Se and 21% Os). The lowest vibration that adds 0.1 or more is at 127 cm⁻¹ (49% Sb, 38% Os and 14% Se), and adds 0.54. The polar vibrations' mean frequency, weighted by what each adds and taken over inverse squares, is 178 cm⁻¹.", "The lowest optical vibration's kinetic energy is 57% Sb, 23% Os and 20% Se, and the highest one's 88% Se.", "The structure's symmetry forbids piezoelectricity."], "on_the_method": {"known_error": "In our tests against measurements, in r²SCAN, electronic permittivities over 5, in transition metals' compounds, were typically 16% too high (12 crystals), and static ones from 20 to 40 were 16% off (20, mostly measured at room temperature)."}}, "run_times": {"this_property": ["r²SCAN DFPT Γ-point phonons, permittivity and Born charges with their ground state (12 atoms, 96 k-points, further k-points of its own for the field's response): 1.8 min on 16 vCPUs (Intel Xeon)."]}}